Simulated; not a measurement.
{"formula": "BaAg2Se2", "space_group": "I4_1/amd", "property": "refractive index and optical absorption", "method": {"name": "r²SCAN+rVV10 by independent particles, moved to HSE06's gap, without excitons, local fields, phonons or spin–orbit coupling", "program": "dft", "known_error": "In our tests on 54 crystals with direct gaps over 1.2 eV, it missed the refractive index measured below the gap by 3% on average, while Abbe numbers were about a quarter too high, and absorption near the edge was often only half the measured."}, "notes": ["The onsets share the error of HSE06's gap. In our tests on 80 compounds of Cu or Ag, HSE06 missed the measured gap by 0.35 eV on average, and was usually too narrow.", "The remaining notes are on the crystal's structure and ground state.", "r²SCAN+rVV10 puts Cu's and Ag's filled d levels too high, so such a compound's gap is typically 0.6 to 1.1 eV too narrow, and can close."], "caution": "Some of these results are doubtful; see the notes after them.", "structure": {"origin_choice": 2, "cell": {"a": 6.506, "c": 13.618}, "sites": [["Ag", "8c", 0, 0, 0], ["Ba", "4b", 0, 0.25, 0.375], ["Se", "8e", 0, 0.25, 0.1384]], "relaxed_in": "r²SCAN+rVV10", "starting_structure": "a calculated one, made by putting other elements into a structure from the Materials Project or the Crystallography Open Database and relaxing it with the learned potential PET-OMat"}, "values": {"refractive_index_at_long_wavelengths": 2.41, "electronic_permittivity": 5.83, "refractive_index_at_589_nm": 2.59, "refractive_index_at_589_nm_by_polarisation": {"across c": 2.56, "along c": 2.65}, "birefringence_at_long_wavelengths": 0.08, "birefringence_at_589_nm": 0.081, "abbe_number": 9.6, "onset_of_direct_absorption_at_1_per_μm_eV": 2.91, "onset_above_band_gap_eV": 0.11, "onset_of_direct_absorption_at_10_per_μm_eV": 3.38, "direct_absorption_at_589_nm_per_μm": 0, "efficiency_of_an_ideal_solar_cell_0.5_μm_thick_by_direct_absorption_percent": 5.3}, "ground_state": {"method": "r²SCAN+rVV10", "program": "dft", "energy_above_hull_meV_per_atom": 60, "magnetic_order": "none"}, "notes_on_the_results": {"notes": ["Every transition is moved up by 0.58 eV, which makes the least direct gap 2.83 eV, as in HSE06. The band gap in HSE06 is 2.80 eV, and without phonons nothing is absorbed between the two.", "The transition across r²SCAN+rVV10's least direct gap, at Γ, is forbidden or nearly so: its Kane energy 2|p|²/m is under 0.01 eV. The first transition at that point whose mean Kane energy is 1 eV or more lies 0.28 eV higher.", "Some polarisation reaches 1 per μm at 2.85 eV, and at 3.12 eV all of them do, a spread of 0.27 eV. By axis, it is first reached at 3.12 eV across c and 2.85 eV along c.", "Up to 10 eV, the mean ε₂, smoothed by 0.1 eV, has peaks of 9.7 at 4.6 eV and 6.2 at 6.4 eV.", "Sunlight (AM1.5G) offers 3.1 mA/cm² above the band gap of 2.80 eV, of which a film 500 nm thick on a mirror, with no reflection at its front, absorbs 2.3. With only the radiative loss of a perfect absorber with that gap, a film's efficiency would be 5.3%.", "Spin–orbit coupling, which is left out, narrows the band gap by 0.08 eV, and may move the onsets by as much.", "The remaining notes are on the crystal's structure and ground state.", "The crystal lies 60 meV per atom above another structure of this formula, one built by analogy with a form of BaAg₂Te₂, in space group Pnma."]}, "run_times": {"this_property": ["HSE06 single point with band energies (10 atoms, 32 k-points, bands at 3 k-points): 12 s on 16 vCPUs (AMD EPYC 9R45).", "r²SCAN+rVV10 single point with independent-particle optics (10 atoms, 75 k-points, 142 bands, k·p interpolation between the k-points): 52 s on 4 vCPUs (Intel Xeon).", "r²SCAN+rVV10 single point with independent-particle optics (10 atoms, 75 k-points, 1 k-point for the optics, 29 empty bands): 28 s on 4 vCPUs (Intel Xeon).", "Together these used 8.5 vCPU-minutes."]}}